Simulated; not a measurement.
{"formula": "Bi2O2S", "space_group": "C2/c", "property": "relaxed structure and formation energy", "method": {"name": "r²SCAN", "program": "dft", "known_error": "On oxides and halides in our tests, it missed measured formation enthalpies by 0.07 eV per atom and volumes by 1% on average. Its competing phases and elements may have used one too. Put on one zero, their energies agreed within 0.13 meV per atom in nine of ten, but about one magnetic run in fifty ended in another state."}, "notes": ["A learned potential took the relaxation's first steps, and DFT finished it. No distortion of lower symmetry was looked for, except any that an order of spins or orbitals brings, so the crystal may be unstable against one.", "The values with spin–orbit coupling rest on a further run, with no atom moved. All the others leave it out. In our tests on four compounds of Pb, formation energies lay 0.12 eV per atom below measured enthalpies on average without the coupling, and 0.03 below with it.", "The hull is built from a list of measured and predicted phases of these elements, in the same method. Most of those were relaxed by a learned potential and then loosely by DFT, which in a few left the potential's cell as it was.", "Without spin–orbit coupling, which lowers free atoms of Tl, Pb, Bi and Po, the cohesive energy is too high.", "The formation energy is relative to rhombohedral Bi, O₂ molecules and orthorhombic S₈.", "Without spin–orbit coupling, the gap in r²SCAN of a compound of Pb, Bi or Po can be far wider than the real one, as it is in PbTe and Bi₂Te₃.", "With spin–orbit coupling a gap in r²SCAN is usually too narrow, so it needn't be nearer the real one than the gap without."], "structure": {"cell": {"a": 9.629, "b": 7.86, "c": 6.748, "beta": 127.72}, "sites": [["Bi", "8f", 0.1547, 0.1537, 0.1722], ["O", "8f", 0.1282, 0.091, 0.5052], ["S", "4e", 0, 0.6383, 0.25]], "relaxed_in": "r²SCAN", "before_relaxation": {"source": "a calculated one from the Alexandria database", "space_group": "C2/c", "cell": {"a": 9.619, "b": 7.971, "c": 6.742, "beta": 128.52}, "sites": [["Bi", "8f", 0.1628, 0.1526, 0.1813], ["O", "8f", 0.1354, 0.1012, 0.5127], ["S", "4e", 0, 0.6383, 0.25]]}}, "values": {"formation_energy_eV_per_atom": -0.92, "energy_above_hull_meV_per_atom": 124, "cohesive_energy_eV_per_atom": 3.56, "band_gap_eV": 1.7, "gap_is_direct": false, "least_direct_gap_eV": 1.8, "density_g_per_cm3": 7.93, "volume_Å3_per_atom": 20.2, "magnetic_order": "none", "formation_energy_with_spin_orbit_eV_per_atom": -0.754, "band_gap_with_spin_orbit_eV": 1.4, "least_direct_gap_with_spin_orbit_eV": 1.47, "dimensions_of_bonding": 3, "is_polar": false, "nearest_neighbours_Å": {"Bi–O": 2.16, "Bi–S": 2.8}, "neighbours": {"Bi": "4 O at 2.16 to 2.75 Å and 2 S at 2.80 and 3.03 Å", "O": "4 Bi at 2.16 to 2.75 Å", "S": "4 Bi (2 at 2.80 and 2 at 3.03 Å)"}, "shortest_distances_of_other_pairs_Å": {"Bi–Bi": 3.41}, "lowest_mixture_of_other_formulas": [{"formula": "Bi14O20(SO4)", "space_group": "Cm", "share_of_atoms": 0.498, "formation_energy_eV_per_atom": -1.341, "structure_is_from": "the Materials Project"}, {"formula": "Bi2OS2", "space_group": "P4/nmm", "share_of_atoms": 0.468, "formation_energy_eV_per_atom": -0.743, "structure_is_from": "the Materials Project"}, {"formula": "Bi", "share_of_atoms": 0.034}], "energy_above_that_mixture_meV_per_atom": 96}, "notes_on_the_results": {"notes": ["Through its 4 O and 2 S, Bi shares edges with 6 Bi, and corners with 6 Bi (Bi–O/S–Bi 108 to 175°).", "The crystal lies 124 meV per atom above another structure of this formula, one from the Materials Project in space group Pnnm. That structure has a formation energy of −1.044 eV per atom and 18.1 Å³ per atom, and is listed with 10 atoms in its primitive cell. On its own mesh of k-points, that structure's gap is 1.2 eV in r²SCAN. The Materials Project or the COD lists a sample in that space group.", "No moments survive from a start with parallel spins.", "The band gap is indirect, from a point near k = (0, 0.5, 0) to the zone-boundary point k = (0, 1, 0). The least direct gap lies at a point near k = (0, 0.71, 0). Here k is in the reciprocal axes of the conventional cell."]}, "run_times": {"relaxation_and_ground_state": ["The learned potential PET-MAD, first guess at the structure, which DFT may not use (10 atoms): 12 s on 4 vCPUs (AMD EPYC).", "r²SCAN single point, 2 runs (10 atoms): 6 s (32 k-points) and 11 s (45 k-points, spin-polarised) on 4 vCPUs (AMD EPYC).", "r²SCAN relaxation (10 atoms, 45 k-points, 10 steps): 17 s on 4 vCPUs (AMD EPYC).", "r²SCAN relaxation (10 atoms, 200 k-points, 2 steps): 9 s on 16 vCPUs (AMD EPYC).", "r²SCAN single point with band energies (10 atoms, 45 k-points, bands at 118 k-points): 10 s on 16 vCPUs (AMD EPYC).", "r²SCAN single point with band energies, 2 runs (10 atoms, 45 k-points): 8 s (bands at 15 k-points) and 11 s (bands at 32 k-points) on 4 vCPUs (AMD EPYC).", "r²SCAN+SOC single point with band energies, 2 runs (10 atoms, 32 k-points): 10 s (bands at 14 k-points) and 10 s (with a search for the band edges over many further k-points) on 16 vCPUs (AMD EPYC).", "Together these used 15 vCPU-minutes."]}}